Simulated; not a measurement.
{"formula": "TbPSe4", "space_group": "P-1", "property": "effective masses", "method": {"name": "r²SCAN+rVV10 without spin–orbit coupling or phonons, as the bare bands' conductivity masses, averaged over each edge's carriers at 300 K", "program": "Our DFT code and BoltzTraP2 26.3.1", "known_error": "We have no test with 4f electrons in the core, and in our tests against HSE06 with spin–orbit coupling, r²SCAN's mean masses were 8% off for the electrons of 12 semiconductors and 13% off for the holes of nine, which were mostly too light."}, "notes": ["A carrier's mass is the harmonic mean over directions.", "The distance to the next band is the least at one k-point, among the states within 0.1 eV of the edge.", "Real 4f levels, which are left out, can lie within the gap, and then take the place of a band edge.", "Coordinates of k are in the reciprocal axes of the conventional cell.", "The remaining notes are on the crystal's structure and ground state.", "Tb is calculated as trivalent, with its 4f electrons held in the core, so their moment and levels are left out. Its PAW file is pslibrary's, regenerated with an added f projector that was set by agreement with VASP.", "The gap in r²SCAN+rVV10 is typically 20 to 30% too narrow, by our tests."], "structure": {"cell": {"a": 6.665, "b": 6.851, "c": 7.159, "alpha": 85.84, "beta": 87.77, "gamma": 83.54}, "sites": [["Tb", "2i", 0.2069, 0.2084, 0.0643], ["P", "2i", 0.3044, 0.7619, 0.7959], ["Se", "2i", 0.0862, 0.027, 0.7348], ["Se", "2i", 0.1117, 0.5235, 0.7583], ["Se", "2i", 0.3836, 0.7683, 0.0953], ["Se", "2i", 0.4291, 0.2575, 0.3865]], "relaxed_in": "r²SCAN+rVV10", "starting_structure": "a calculated one from the Open Quantum Materials Database"}, "values": {"electron_mass_mₑ": 0.77, "electron_masses_by_direction_mₑ": {"at 8° from [110]": 0.52, "at 17° from [1−10]": 0.65, "at 18° from c": 2.3}, "electron_mass_within_layers_mₑ": 0.6, "electron_density_of_states_mass_mₑ": 1.3, "effective_density_of_conduction_states_at_300_K_per_cm3": 3.7e+19, "conduction_bottom_at": "near k = (0.08, 0.02, 0.28)", "distance_to_the_next_conduction_band_eV": 0.54, "hole_mass_mₑ": 1.6, "hole_masses_by_direction_mₑ": {"at 4° from the normal to the ac plane": 0.91, "at 12° from c": 1.8, "at 12° from the normal to the bc plane": 4.8}, "hole_mass_within_layers_mₑ": 1.5, "hole_density_of_states_mass_mₑ": 3.3, "effective_density_of_valence_states_at_300_K_per_cm3": 1.5e+20, "valence_top_at": "near k = (−0.39, 0.02, 0.15)", "distance_to_the_next_valence_band_eV": 0.08}, "ground_state": {"method": "r²SCAN+rVV10", "program": "our DFT code", "energy_above_hull_meV_per_atom": 0, "magnetic_order_without_4f_moments": "none"}, "run_times": {"this_property": ["Our DFT code, r²SCAN+rVV10 single point with band energies, 5 runs (12 atoms, 36 k-points): from 9 s (bands at 263 k-points) to 44 s (bands at 320 k-points) on 16 vCPUs, summing to 2.2 min.", "Our DFT code, r²SCAN+rVV10 single point with band energies (12 atoms, 36 k-points, bands at 2 k-points): 26 s on 4 vCPUs (Intel Xeon).", "BoltzTraP2, band interpolation and Boltzmann transport (12 atoms, 5 bands, 588 irreducible k-points): 7 s on 4 vCPUs (Intel Xeon).", "Together these used 38 vCPU-minutes."]}}